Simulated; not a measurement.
{"formula": "RbLiMgSe2", "space_group": "C2/m", "property": "band gap", "method": {"name": "HSE06, without phonons or spin–orbit coupling, but for the values that name the coupling", "program": "dft", "known_error": "In our tests on 150 semiconductors to which it gave 1 to 4 eV, HSE06 missed the measured gap by 0.3 eV on average, and was up to about 1 eV too narrow in ionic ones."}, "notes": ["In our tests on 16 gaps under 4 eV, HSE06 with the coupling was 0.2 eV narrower than measured on average, and it can be 1 eV narrower in an ionic crystal."], "values": {"band_gap_eV": 3.55, "gap_type": "direct", "valence_top_at": "Γ", "conduction_bottom_at": "Γ", "least_direct_gap_eV": 3.55, "band_gap_with_spin_orbit_eV": 3.46}, "structure": {"cell": {"a": 13.781, "b": 4.266, "c": 10.529, "beta": 121.96}, "sites": [["Rb", "4i", 0.1651, 0, 0.1328], ["Li", "4i", 0.3465, 0, 0.564], ["Mg", "4i", 0.0347, 0, 0.6773], ["Se", "4i", 0.1651, 0, 0.5728], ["Se", "4i", 0.4574, 0, 0.1798]], "relaxed_in": "r²SCAN+rVV10", "starting_structure": "a calculated one from the Alexandria database"}, "ground_state": {"method": "r²SCAN+rVV10", "program": "dft", "energy_above_hull_meV_per_atom": 13, "band_gap_eV": 3.16, "magnetic_order": "none"}, "notes_on_the_results": {"notes": ["The gap with spin–orbit coupling is HSE06's, less the 0.09 eV that the coupling takes from the gap in r²SCAN on this structure.", "The remaining notes are on the crystal's structure and ground state.", "The crystal lies 13 meV per atom above another structure of this formula, one from OQMD in space group I-4m2."]}, "run_times": {"this_property": ["HSE06 single point with band energies (10 atoms, 24 k-points, bands at 1 k-point): 14 s on 16 vCPUs (Intel Xeon).", "r²SCAN single point, 2 runs (10 atoms): 9 s (36 k-points) and 23 s (144 k-points) on 4 vCPUs (Intel Xeon).", "r²SCAN single point with band energies (10 atoms, 36 k-points, bands at 87 k-points): 11 s on 16 vCPUs (Intel Xeon).", "r²SCAN single point with band energies, 2 runs (10 atoms, 36 k-points): 11 s (bands at 11 k-points) and 14 s (bands at 16 k-points) on 4 vCPUs (Intel Xeon).", "r²SCAN+SOC single point with band energies (10 atoms, 36 k-points, with a search for the band edges over many further k-points): 6 s on 16 vCPUs (AMD EPYC).", "Together these used 12 vCPU-minutes.", "Of these, the runs added for a study of the band edges with spin–orbit coupling (methods run: r²SCAN, r²SCAN+SOC) used 8.3 vCPU-minutes.", "A calculation may also rest on runs that weren't added for it."]}}